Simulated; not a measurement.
{"formula": "CoTaWO6", "space_group": "P4_2nm", "property": "refractive index and optical absorption", "method": {"name": "r²SCAN+U by independent particles, moved to HSE06's gap, without excitons, local fields, phonons or spin–orbit coupling", "program": "dft", "known_error": "We have no test on magnets, and in our tests on 54 other crystals with direct gaps over 1.2 eV, it missed the refractive index measured below the gap by 3% on average."}, "notes": ["In a magnet one shift for all transitions is crude, and those within an ion's own shell, which colour many such crystals, are missing. If p, d or f levels of W form a band edge, spin–orbit coupling mixes them, which can brighten a weak or forbidden transition, though not one that parity forbids, and can shrink the spread between polarisations.", "Spin–orbit coupling, which is left out, may change the gap and this spectrum.", "The onsets share the error of HSE06's gap. In our tests on 44 magnetic insulators of 3d metals, HSE06 missed the measured gap, mostly an edge of absorption, by 0.7 eV on average, and was usually too wide.", "The remaining notes are on the crystal's structure and ground state.", "The gap in r²SCAN+U may be too narrow, but a U on Mo or W can also open a gap in a crystal that is really a metal.", "The magnetic orders were compared without spin–orbit coupling, which is strong on W, and can change which is lowest.", "r²SCAN+U can choose the wrong magnetic order, or give one to a crystal that really has none."], "caution": "Some of these results are doubtful; see the notes after them.", "structure": {"cell": {"a": 4.673, "c": 9.316}, "sites": [["Co", "2a", 0, 0, 0], ["Ta", "2a", 0, 0, 0.3369], ["W", "2a", 0, 0, 0.6662], ["O", "4c", 0.1923, 0.1923, 0.4979], ["O", "4c", 0.204, 0.204, 0.8247], ["O", "4c", 0.2109, 0.2109, 0.1763]], "relaxed_in": "r²SCAN+U (U = 2.3 eV on Co and 3 eV on W)", "starting_structure": "a calculated one from the Alexandria database"}, "values": {"refractive_index_at_long_wavelengths": 2.41, "electronic_permittivity": 5.82, "refractive_index_at_589_nm": 2.61, "refractive_index_at_589_nm_by_polarisation": {"across c": 2.65, "along c": 2.53}, "birefringence_at_long_wavelengths": 0.033, "birefringence_at_589_nm": 0.12, "abbe_number": null, "onset_of_direct_absorption_at_1_per_μm_eV": 2.14, "onset_above_band_gap_eV": 0.5, "onset_of_direct_absorption_at_10_per_μm_eV": 3.2, "direct_absorption_at_589_nm_per_μm": 0.75, "efficiency_of_an_ideal_solar_cell_0.5_μm_thick_by_direct_absorption_percent": 17.1}, "ground_state": {"method": "r²SCAN+U", "program": "dft", "energy_above_hull_meV_per_atom": 15, "magnetic_order": "antiferromagnetic"}, "notes_on_the_results": {"notes": ["Every transition is moved down by 0.08 eV, which makes the least direct gap 1.65 eV, as in HSE06. That is also its band gap, to within 0.02 eV.", "The transition across r²SCAN+U's least direct gap is forbidden or nearly so: its Kane energy 2|p|²/m is under 0.01 eV. The first transition at that point whose mean Kane energy is 1 eV or more lies 2.58 eV higher.", "Direct absorption that is under 1 per μm, but can still matter in a thick piece, begins at the least direct gap of 1.65 eV.", "Some polarisation reaches 1 per μm at 2.00 eV, and each has done so by 2.13 eV. But they don't all reach it at once until 2.38 eV. By axis, it is first reached at 2.13 eV across c and 2.00 eV along c.", "Up to 9 eV, the mean ε₂, smoothed by 0.1 eV, has a peak of 6.1 at 4.4 eV.", "Light of 589 nm lies above the direct gap, so the index there is the real part of a complex one, which we haven't tested and which can change fast with the wavelength. The mean index rises by 0.0996 from 656 to 486 nm, for an Abbe number of 16.2, which doesn't count, since the crystal absorbs at or near those wavelengths.", "Sunlight (AM1.5G) offers 24.4 mA/cm² above the band gap of 1.64 eV, of which a film 500 nm thick on a mirror, with no reflection at its front, absorbs 14.0. With only the radiative loss of a perfect absorber with that gap, a film's efficiency would be 17.1%.", "HSE06 can hold up moments and open a false gap in a compound of a 4d or 5d metal that is really a metal, as many ruthenates and molybdates are.", "The remaining notes are on the crystal's structure and ground state.", "The lowest calculated mixture of competing phases rests on the fitted energy of Co, with which that metal's compounds are usually off by 0.1 eV for each of its atoms, and seldom by over 0.3. Alloys and other metal-rich compounds of Co are left out in r²SCAN+U, and one of them might lower the mixture."]}, "run_times": {"this_property": ["HSE06 single point with band energies, 3 runs (36 atoms, 32 k-points, spin-polarised): from 75 s (bands at 1 k-point) to 1.7 min (bands at 5 k-points) on 32 vCPUs (AMD EPYC), summing to 4.3 min.", "PBEsol+U single point, 2 runs (36 atoms, 9 k-points, spin-polarised): 15 to 16 s each on 4 vCPUs (AMD EPYC).", "PBEsol+U search for the lowest filling of the orbitals (36 atoms, 9 k-points, spin-polarised, light settings): 2.2 min on 4 vCPUs (AMD EPYC).", "r²SCAN+U single point with independent-particle optics (36 atoms, 100 k-points, 50-point k-mesh for the optics, 314 bands, k·p interpolation between the k-points, spin-polarised): 2.4 min on 16 vCPUs (AMD EPYC).", "r²SCAN+U single point with independent-particle optics (36 atoms, 100 k-points, 1 k-point for the optics, 109 empty bands, spin-polarised): 74 s on 16 vCPUs (AMD EPYC).", "Together these used 3.4 vCPU-hours."]}}